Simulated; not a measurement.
{"formula": "MnThTe3", "space_group": "Cmcm", "property": "relaxed structure and formation energy", "method": {"name": "r²SCAN+rVV10", "program": "our DFT code"}, "notes": ["A learned potential took the relaxation's first steps, and DFT finished it. No distortion of lower symmetry was looked for, except any that an order of spins or orbitals brings, so the crystal may be unstable against one.", "The values with spin–orbit coupling rest on a further run, with no atom moved and the spins started along c. All the others leave it out. In our tests on ThN and ThTe, the coupling raised the formation energy by 0.01 eV per atom in our DFT code, but by 0.06 and 0.03 in VASP.", "The hull is built from a list of measured and predicted phases of these elements, in the same method. Most of those were relaxed by a learned potential and then loosely by DFT, which in a few left the potential's cell as it was.", "In our tests the cohesive energies of 22 transition metals missed by 0.4 eV per atom on average, and a compound carries its elements' errors in proportion.", "In our tests the cohesive energies of Th to Cm missed by up to 1 eV per atom.", "A label such as Te1 counts that element's sites, in the structure's order.", "The formation energy is relative to antiferromagnetic δ-Mn (lower in r²SCAN+rVV10 than its usual form), fcc Th and trigonal Te.", "Our list of phases has no other structure of this formula, so none was compared.", "Thorium has no stable isotope, so this crystal is radioactive.", "Its gap is called direct or indirect in the zone of the magnetic cell, which is twice as large as the crystal's primitive cell and folds its bands.", "Without a U, the gap in r²SCAN+rVV10 of a compound with moments on an open d shell can be several times too narrow.", "With spin–orbit coupling a gap in r²SCAN+rVV10 is usually too narrow, so it needn't be nearer the real one than the gap without.", "r²SCAN+rVV10 can choose the wrong magnetic order, or give one to a crystal that really has none."], "caution": "Some of these results are doubtful; see the notes after them.", "structure": {"cell": {"a": 4.295, "b": 13.674, "c": 10.011}, "sites": [["Mn", "4a", 0, 0, 0], ["Th", "4c", 0, 0.2484, 0.25], ["Te", "4c", 0, 0.9187, 0.25], ["Te", "8f", 0, 0.3565, 0.5557]], "relaxed_in": "r²SCAN+rVV10", "before_relaxation": {"source": "a guess, made by putting other elements into another crystal's structure, and relaxing or resizing it with learned potentials", "space_group": "Cmcm", "cell": {"a": 4.32, "b": 13.696, "c": 10.014}, "sites": [["Mn", "4a", 0, 0, 0], ["Th", "4c", 0, 0.2475, 0.25], ["Te", "4c", 0, 0.9175, 0.25], ["Te", "8f", 0, 0.3555, 0.5555]]}}, "values": {"formation_energy_eV_per_atom": -1.101, "energy_above_hull_meV_per_atom": 0, "cohesive_energy_eV_per_atom": 4.57, "band_gap_eV": 0.36, "gap_is_direct": false, "least_direct_gap_eV": 0.77, "density_g_per_cm3": 7.57, "volume_Å3_per_atom": 29.4, "magnetic_order": "antiferromagnetic", "kind_of_order_is_decided_in_this_method": true, "net_moment_μB_per_formula_unit": 0.0, "formation_energy_with_spin_orbit_eV_per_atom": -1.093, "band_gap_with_spin_orbit_eV": 0.18, "dimensions_of_bonding": 3, "is_polar": false, "nearest_neighbours_Å": {"Mn–Te": 2.74, "Th–Te": 3.17}, "neighbours": {"Mn": "6 Te (2 at 2.74 and 4 at 2.96 Å) [MnTe₆ octahedron, angles 84 to 96°]", "Th": "8 Te (2 at 3.17, 4 at 3.23 and 2 at 3.40 Å)", "Te1": "2 Mn at 2.74 Å (132° apart) and 2 Th at 3.17 Å", "Te2": "2 Mn at 2.96 Å and 3 Th (2 at 3.23 and 1 at 3.40 Å)"}, "lowest_mixture_of_other_formulas": [{"formula": "ThTe2", "space_group": "Pnma", "share_of_atoms": 0.6, "formation_energy_eV_per_atom": -1.425, "structure_is_by_analogy": true}, {"formula": "MnTe", "space_group": "P4/nmm", "share_of_atoms": 0.4, "formation_energy_eV_per_atom": -0.568, "structure_is_from": "our own calculations"}], "energy_above_that_mixture_meV_per_atom": -19}, "notes_on_the_results": {"notes": ["Through its 6 Te, Mn shares edges with 2 Mn and 6 Th, and corners with 2 Mn (Mn–Te–Mn 132°) and 4 Th. Through its 8 Te, Th shares faces with 2 Th, edges with 6 Mn and 4 Th, and corners with 4 Mn.", "The MnTe in the mixture lies 12 meV per atom below its usual form, which is in space group P6_3/mmc (COD 1537607).", "The relaxed crystal is itself among the listed phases, one built by analogy with a form of MnThSe₃.", "Its band edges weren't searched for again with spin–orbit coupling, so its gap with that may be too wide."], "on_the_method": {"known_error": "On compounds with a large volume per atom in our tests, it missed measured formation enthalpies by 0.06 eV per atom and volumes by 1.7% on average. Its competing phases and elements may have used any of our builds. Put on one zero, their energies agreed within 0.13 meV per atom in nine of ten, but about one magnetic run in fifty ended in another state."}}, "run_times": {"relaxation_and_ground_state": ["The learned potential PET-OMat, first guess at the structure, which DFT may not use (10 atoms): 10 s on 4 vCPUs (Intel Xeon).", "Our DFT code, r²SCAN+rVV10 single point (10 atoms, 48 k-points, spin-polarised): 19 s on 4 vCPUs (AMD EPYC).", "Our DFT code, r²SCAN+rVV10 single point, 13 runs (spin-polarised): from 10 s (10 atoms, 162 k-points, light settings) to 55 s (20 atoms, 144 k-points) on 16 vCPUs, summing to 5.4 min.", "Our DFT code, r²SCAN+rVV10 relaxation, 2 runs (144 k-points, spin-polarised, 6 steps): 24 s (10 atoms) and 98 s (20 atoms) on 16 vCPUs (AMD EPYC).", "Our DFT code, r²SCAN+rVV10 single point with band energies, 4 runs (20 atoms, spin-polarised): from 22 s (24 k-points, bands at 15 k-points) to 1.9 min (144 k-points, bands at 108 k-points) on 16 vCPUs (AMD EPYC), summing to 4.0 min.", "Our DFT code, r²SCAN+rVV10+SOC single point with band energies (20 atoms, 24 k-points, bands at 15 k-points): 1.9 min on 16 vCPUs (Intel Xeon).", "Together these used 3.6 vCPU-hours."]}}